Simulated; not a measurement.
{"formula": "Hf2NiP", "space_group": "P2_1/m", "property": "relaxed structure and formation energy", "method": {"name": "r²SCAN", "program": "dft", "known_error": "On compounds other than oxides and halides in our tests, it missed measured formation enthalpies by 0.06 eV per atom and volumes by 1.6% on average. Its competing phases and elements may have used any of our builds. Put on one zero, their energies agreed within 0.13 meV per atom in nine of ten, but about one magnetic run in fifty ended in another state."}, "notes": ["A learned potential took the relaxation's first steps, and DFT finished it. No distortion of lower symmetry was looked for, except any that an order of spins or orbitals brings, so the crystal may be unstable against one.", "The values with spin–orbit coupling rest on a further run, with no atom moved. All the others leave it out.", "The hull is built from a list of measured and predicted phases of these elements, in the same method. Most of those were relaxed by a learned potential and then loosely by DFT, which in a few left the potential's cell as it was.", "In our tests the cohesive energies of 22 transition metals missed by 0.4 eV per atom on average, and a compound carries its elements' errors in proportion.", "The states at the Fermi level are averaged over about 0.1 eV.", "A label such as Hf1 counts that element's sites, in the structure's order.", "The formation energy is relative to hcp Hf, ferromagnetic fcc Ni and black P (measured enthalpies usually start from red P or else from white P, which lies higher).", "Our list of phases has no other structure of this formula, so none was compared."], "values": {"formation_energy_eV_per_atom": -1.039, "energy_above_hull_meV_per_atom": 0, "cohesive_energy_eV_per_atom": 6.23, "band_gap_eV": 0.0, "states_at_fermi_level_per_eV_per_atom": 0.51, "unenhanced_sommerfeld_coefficient_mJ_per_K2_per_mol_of_atoms": 1.2, "density_g_per_cm3": 11.53, "volume_Å3_per_atom": 16.09, "magnetic_order": "none", "formation_energy_with_spin_orbit_eV_per_atom": -1.04, "band_gap_with_spin_orbit_eV": 0.0, "states_at_fermi_level_with_spin_orbit_per_eV_per_atom": 0.51, "dimensions_of_bonding": 3, "is_polar": false, "nearest_neighbours_Å": {"Ni–P": 2.28, "Hf–Ni": 2.65, "Hf–P": 2.68}, "neighbours": {"Hf1": "4 P (2 at 2.68, 1 at 2.70 and 1 at 2.79 Å), 3 Ni (2 at 2.69 and 1 at 2.86 Å) and 8 Hf at 3.28 to 3.57 Å", "Hf2": "4 Ni (2 at 2.65, 1 at 2.70 and 1 at 2.81 Å), 3 P (2 at 2.70 and 1 at 2.84 Å) and 8 Hf at 3.24 to 3.57 Å", "Ni": "2 P at 2.28 Å (103° apart) and 7 Hf at 2.65 to 2.86 Å", "P": "2 Ni at 2.28 Å (103° apart) and 7 Hf at 2.68 to 2.84 Å"}, "shortest_distances_of_other_pairs_Å": {"Ni–Ni": 3.57}, "lowest_mixture_of_other_formulas": [{"formula": "HfNi", "space_group": "Cmcm", "share_of_atoms": 0.375, "formation_energy_eV_per_atom": -0.5, "structure_is_from": "the Materials Project"}, {"formula": "Hf3P2", "space_group": "Pnma", "share_of_atoms": 0.312, "formation_energy_eV_per_atom": -1.26, "structure_is_from": "the Materials Project"}, {"formula": "Hf2NiP2", "space_group": "P6_3/mmc", "share_of_atoms": 0.312, "formation_energy_eV_per_atom": -1.292, "structure_is_by_analogy": true}], "energy_above_that_mixture_meV_per_atom": -54}, "structure": {"cell": {"a": 5.158, "b": 3.573, "c": 7.406, "beta": 109.46}, "sites": [["Hf", "2e", 0.2147, 0.25, 0.4248], ["Hf", "2e", 0.7217, 0.25, 0.929], ["Ni", "2e", 0.1448, 0.25, 0.7914], ["P", "2e", 0.6408, 0.25, 0.2897]], "relaxed_in": "r²SCAN", "before_relaxation": {"source": "a calculated one from the Materials Project", "space_group": "P2_1/m", "cell": {"a": 5.148, "b": 3.566, "c": 7.391, "beta": 109.38}, "sites": [["Hf", "2e", 0.2141, 0.25, 0.4255], ["Hf", "2e", 0.7216, 0.25, 0.9286], ["Ni", "2e", 0.1454, 0.25, 0.7927], ["P", "2e", 0.64, 0.25, 0.2905]]}}, "notes_on_the_results": {"notes": ["Through its 4 P, Hf1 shares edges with 5 Hf, and corners with 14 Hf (Hf–P–Hf 75 to 150°). Through its 3 P, Hf2 shares edges with 3 Hf, and corners with 12 Hf (Hf–P–Hf 75 to 150°). That count leaves out Ni.", "The relaxed crystal is itself among the listed phases, one from the Materials Project, and the Materials Project or the COD lists a sample in its space group.", "No lower state came from starting with parallel or opposed spins."]}, "run_times": {"relaxation_and_ground_state": ["r²SCAN single point, 8 runs (8 atoms): from 9 s (270 k-points, light settings) to 27 s (240 k-points, spin-polarised, light settings) on 4 vCPUs (AMD EPYC), summing to 2.5 min.", "r²SCAN single point, 5 runs: from 11 s (8 atoms, 672 k-points) to 26 s (16 atoms, 135 k-points, spin-polarised, light settings) on 16 vCPUs (AMD EPYC), summing to 88 s.", "r²SCAN relaxation (8 atoms, 288 k-points, 5 steps): 10 s on 16 vCPUs (Intel Xeon).", "r²SCAN single point with band energies (8 atoms, 336 k-points, bands at 481 k-points): 46 s on 16 vCPUs (AMD EPYC).", "r²SCAN single point with density of states (8 atoms, 144 k-points, 1,152-point k-mesh for the density of states): 10 s on 16 vCPUs (AMD EPYC).", "r²SCAN+SOC single point with density of states (8 atoms, 144 k-points, 1,152-point k-mesh for the density of states): 35 s on 16 vCPUs (AMD EPYC).", "Together these used 60 vCPU-minutes."]}}